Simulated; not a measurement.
{"formula": "SrYPt2", "space_group": "P4/mmm", "property": "optical response and colour of a metal", "method": {"name": "r²SCAN", "program": "dft", "known_error": "In our tests on 21 metals, its reflectance near 633 nm missed the measured one by 4 percentage points in the median, but by 19 to 28 in copper, TiN and AuAl₂, and in an earlier test by 38 in VN."}, "notes": ["The spectrum is that of independent particles, without local fields or spin–orbit coupling. The free electrons' damping isn't calculated, but taken as 0.1 eV. The transitions between bands are smeared by 0.1 eV, and their lifetimes, which would smooth peaks and dips, are left out.", "A reflectance is a flat surface's at normal incidence, and the colour is that of its mirror reflection in daylight. They and ε are means over polarisations. The film is free-standing and has that mean ε, and the sunlight is AM1.5G. The sphere is far smaller than the wavelength, and a value for a range is a mean over photon energy.", "The lowest plasmon is taken as the first energy at which ε₁ rises through zero with an ε₂ under 2, or under 5 if that zero is sharp. The strongest peak of energy loss can lie far higher. Over 8 eV ε₁ often grazes zero, so the plasmon can be many eV wide, and another zero could have counted. Its energy hasn't been tested against measurement."], "values": {"unscreened_plasma_energy_of_free_electrons_eV": 5.51, "least_unscreened_plasma_energy_over_polarisations_eV": 5.27, "polarisation_of_plasmon_and_onset": "none, as they are those of the mean ε", "lowest_plasmon_eV": 10.89, "interband_onset_eV": null, "reflectance_percent": {"450 nm": 47, "550 nm": 52, "633 nm": 53, "650 nm": 54}, "permittivity_at_633_nm": {"ε1": -2.5, "ε2": 15}, "interband_ε2": {"0.5 eV": 19, "0.75 eV": 10, "1 eV": 7.4, "1.25 eV": 13, "1.5 eV": 19, "2 eV": 15, "3 eV": 8.7, "5 eV": 6.6}, "plasmonic_quality_−ε1/ε2_at_633_nm": 0.16, "colour_CIELAB": {"L*": 78, "a*": -2, "b*": 5, "C*": 5}, "sunlight_absorbed_by_an_opaque_piece_percent": 43, "daylight_through_a_10_nm_film_percent": 30, "width_of_hyperbolic_range_eV": 0.0, "absorption_of_a_small_sphere_in_water_um2_per_um3": {"400 to 700 nm": 23, "700 to 1350 nm": 8.0}, "mean_interband_ε2_from_800_to_2500_nm": 13}, "structure": {"cell": {"a": 3.546, "c": 7.288}, "sites": [["Sr", "1a", 0, 0, 0], ["Y", "1b", 0, 0, 0.5], ["Pt", "2h", 0.5, 0.5, 0.2875]], "relaxed_in": "r²SCAN", "starting_structure": "a calculated one from the Alexandria database"}, "ground_state": {"method": "r²SCAN", "program": "dft", "energy_above_hull_meV_per_atom": 41, "magnetic_order": "none"}, "notes_on_the_results": {"notes": ["The free electrons' plasma energy is 5.51 eV (5.6 across c and 5.3 along c). The mean ε₁ first rises through zero at 1.22 eV, but with an ε₂ of 14 that is too damped to count as a plasmon. The lowest zero that is sharp, or has little loss, is the plasmon at 10.89 eV.", "Up to 8 eV, the mean ε₂ of the transitions between bands has local peaks of 19 at 1.6 eV and 8.2 at 5.5 eV. It is already over 1 at 0.3 eV, the lowest energy that is looked at, so no onset is given. A clear window, in which it stays under 1 just above the plasmon, is looked for only where the plasmon lies under 5 eV.", "At 633 nm, by axis, ε is −4.5 + 16i across c and 1.7 + 15i along c. Depending on the polarisation, it reflects 56% across c and 47% along c, a contrast of 9 points.", "Between 0.5 and 5 eV, a small sphere of it in water absorbs with its most prominent peak at 4.16 eV, where its cross-section for each volume is 59 μm² per μm³ and ε is −1.2 + 5.2i for the polarisation that absorbs most. The sphere's plasmon needs ε₁ near −3.5 and a small ε₂.", "From 1.75 eV to 2.19 eV, ε₁ is negative for one polarisation and positive for another, and that is the widest of several such stretches. But to count as hyperbolic it has to be larger in size than ε₂ in both, and no such range is 0.05 eV wide. Within that stretch it comes nearest at 2.00 eV, where ε is −4.3 + 15i across c and 1.8 + 15i along c.", "The remaining notes are on the crystal's structure and ground state.", "Another structure of this formula, one built by analogy with a form of LuYPt₂, in space group Pmn2_1, lies 34 meV per atom below the crystal."]}, "run_times": {"this_property": ["r²SCAN single point with independent-particle optics (4 atoms, 648 k-points, 324-point k-mesh for the optics, 77 bands, k·p interpolation between the k-points): 33 s on 4 vCPUs (AMD EPYC)."]}}